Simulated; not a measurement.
{"formula": "CsB3O5", "space_group": "P2_12_12_1", "property": "surface energy and band edges", "of": {"face": "(0 1 1)", "termination": "O, with CsB at 1.05 Å beneath it as cut"}, "method": {"name": "r²SCAN on a slab, with HSE06 for the band edges that are marked so", "program": "dft", "known_error": "In our tests on ten faces, ionisation energies were on average 0.4 eV off in HSE06 and 0.8 in r²SCAN, and up to 1.1 and 1.7 too low (MgO), and seven faces' affinities 0.3 and 0.4 eV off on average, and up to 0.9 and 1.2; the surface energy is untested."}, "notes": ["The band edges are the crystal's own, and leave out the face's states in the gap.", "The cut isn't flat, but goes round some atoms.", "The cut breaks 15.5 Cs–O (3.11 to 3.93 Å) and 2.6 B–O (1.47 Å) bonds per nm², for the two new faces together.", "The slab is bare and stoichiometric. A learned potential (PET-OMat) chose its cut and starting positions, from which r²SCAN relaxed it, with its middle held. A reconstruction may have been missed.", "The remaining notes are on the crystal's structure and ground state.", "The gap in r²SCAN is typically 20 to 30% too narrow, by our tests."], "caution": "Some of these results are doubtful; see the notes after them.", "structure": {"cell": {"a": 6.047, "b": 8.48, "c": 9.599}, "sites": [["Cs", "4a", 0.0072, 0.2359, 0.1326], ["B", "4a", 0.0306, 0.9255, 0.8038], ["B", "4a", 0.071, 0.1472, 0.6445], ["B", "4a", 0.2364, 0.6275, 0.033], ["O", "4a", 0.0447, 0.7697, 0.7745], ["O", "4a", 0.0891, 0.5619, 0.944], ["O", "4a", 0.1277, 0.4804, 0.6026], ["O", "4a", 0.1682, 0.03, 0.7387], ["O", "4a", 0.2502, 0.2159, 0.5608]], "relaxed_in": "r²SCAN", "starting_structure": "a measured one from the Crystallography Open Database", "slab": {"atoms": 108, "thickness_A": 19.1, "surface_cell": {"a": 6.05, "b": 12.81, "gamma": 90.0}}}, "values": {"surface_energy_J_per_m2": 0.48, "ionisation_energy_eV": 6.61, "electron_affinity_eV": 0.48, "ionisation_energy_hse06_eV": 7.48, "electron_affinity_hse06_eV": 0.27, "filled_surface_states_above_valence_top_eV": 1.87, "tensile_surface_stress_averaged_over_directions_N_per_m": -0.4, "outer_atoms_move_out_from_slab_middle_A": {"O": -0.06}}, "ground_state": {"method": "r²SCAN", "program": "dft", "energy_above_hull_meV_per_atom": 0, "magnetic_order": "none"}, "notes_on_the_results": {"notes": ["Relaxing moves Cs atoms by up to 2.2 Å, so the values are of a face that has rearranged, and may no longer end as it was cut.", "The face's states suggest that broken B–O bonds are left dangling, and a face that rebonds can have a far lower energy and other band edges.", "The gap is wider than any in our tests, so the band edges may be off by more than in those."]}, "run_times": {"this_property": ["The learned potential PET-OMat, first guess at the structure, which DFT may not use (36 atoms): 22 s on 4 vCPUs (AMD EPYC).", "The learned potential PET-OMat, screening and relaxations of candidate slabs, 4 runs: from 2.6 min (at most 128 atoms, 1 face) to 17 min (at most 128 atoms, 10 faces) on 16 vCPUs, summing to 34 min.", "r²SCAN relaxation in a fixed cell, 2 runs (72 atoms, cell with vacuum): 84 s (6 k-points, 7 steps) and 2.8 min (4 k-points, 8 steps) on 4 vCPUs.", "r²SCAN relaxation in a fixed cell, 4 runs (cell with vacuum): from 35 s (72 atoms, 6 k-points, 9 steps) to 68 s (72 atoms, 4 k-points, 14 steps) on 16 vCPUs (AMD EPYC), summing to 3.6 min.", "r²SCAN single point, 6 runs: from 16 s (36 atoms, 36 k-points) to 1.8 min (72 atoms, 8 k-points, cell with vacuum) on 4 vCPUs, summing to 5.2 min.", "r²SCAN single point, 5 runs (cell with vacuum): from 16 s (72 atoms, 4 k-points) to 57 s (108 atoms, 12 k-points) on 16 vCPUs (AMD EPYC), summing to 3.0 min.", "r²SCAN single point with band energies, 2 runs (108 atoms, cell with vacuum): 75 s (8 k-points, bands at 14 k-points) and 2.1 min (12 k-points, bands at 16 k-points) on 16 vCPUs (AMD EPYC).", "r²SCAN single point with band energies, 2 runs (36 atoms, bands at 1 k-point): 14 s (16 k-points) and 17 s (12 k-points) on 4 vCPUs (AMD EPYC).", "HSE06 single point with band energies (36 atoms, 12 k-points, bands at 1 k-point): 26 s on 16 vCPUs (AMD EPYC).", "HSE06 single point, 2 runs (72 atoms, cell with vacuum): 47 s (2 k-points) and 68 s (4 k-points) on 16 vCPUs (AMD EPYC).", "Together these used 13 vCPU-hours.", "These runs were for 4 cuts of its faces together."]}}